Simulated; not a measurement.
{"formula": "BaYAgS3", "space_group": "Cmcm", "property": "electric field gradients and quadrupole couplings", "method": {"name": "r²SCAN", "program": "dft", "known_error": "In our tests on 74 crystals, 83 quadrupole couplings of various elements lay typically 10% from the measured ones, and within 25% four times in five, though small ones can be far off."}, "notes": ["The gradients are for atoms at rest. Vzz is the tensor's principal value of largest size. A coupling is the size of eQVzz/h, for the isotope's tabulated quadrupole moment Q (Stone, IAEA, INDC(NDS)-0833, 2021). A site's number counts its element's sites in the structure's order.", "The remaining notes are on the crystal's structure and ground state.", "r²SCAN puts Cu's and Ag's filled d levels too high, so such a compound's gap is typically 0.6 to 1.1 eV too narrow, and can close."], "caution": "Some of these results are doubtful; see the notes after them.", "structure": {"cell": {"a": 4.129, "b": 13.731, "c": 10.35}, "sites": [["Ag", "4c", 0, 0.4682, 0.25], ["Ba", "4c", 0, 0.7462, 0.25], ["Y", "4a", 0, 0, 0], ["S", "4c", 0, 0.076, 0.25], ["S", "8f", 0, 0.3666, 0.05]], "relaxed_in": "r²SCAN", "starting_structure": "a calculated one from the Open Quantum Materials Database"}, "values": {"sites": {"Ag": {"Vzz_1e21_V_per_m2": -3.13, "asymmetry": 0.83}, "Ba": {"Vzz_1e21_V_per_m2": -1.07, "asymmetry": 0.54, "isotope": "137Ba", "quadrupole_coupling_size_MHz": 6.09, "highest_NQR_line_MHz": 3.19}, "Y": {"Vzz_1e21_V_per_m2": 2.89, "asymmetry": 0.27}, "S1": {"Vzz_1e21_V_per_m2": -3.67, "asymmetry": 0.42, "Vzz_axis": "along c", "isotope": "33S", "quadrupole_coupling_size_MHz": 6.16, "highest_NQR_line_MHz": 3.17}, "S2": {"Vzz_1e21_V_per_m2": 4.77, "asymmetry": 0.23, "Vzz_axis": "towards a neighbouring Ag", "isotope": "33S", "quadrupole_coupling_size_MHz": 8.0, "highest_NQR_line_MHz": 4.03}}}, "ground_state": {"method": "r²SCAN", "program": "dft", "energy_above_hull_meV_per_atom": 0, "magnetic_order": "none"}, "notes_on_the_results": {"notes": ["By Löwdin's projections, S1's p orbital along the axis of Vzz holds 1.65 electrons, and the two across it 1.61 each on average; S2's p orbital along the axis of Vzz holds 1.58 electrons, and the two across it 1.64 each on average. These counts move charge from anions to cations, so they compare only between sites with like neighbours, and to about 0.03 electron. In our tests an imbalance of under 0.2 electron followed the gradient poorly.", "Where the asymmetry is near 1, Vzz's sign and axis say little.", "The remaining notes are on the crystal's structure and ground state.", "The crystal's relaxation began in space group Pnma with 24 atoms in the primitive cell, and ended within 0.03 Å of the higher symmetry of space group Cmcm."]}, "run_times": {"this_property": ["r²SCAN single point with electric field gradients (12 atoms, 144 k-points): 17 s on 4 vCPUs (AMD EPYC).", "r²SCAN single point (12 atoms, 144 k-points): 18 s on 4 vCPUs (AMD EPYC).", "Together these used 2.3 vCPU-minutes."]}}